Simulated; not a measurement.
{"formula": "Sr2ZnGe2OS6", "space_group": "P-42_1m", "property": "lattice thermal conductivity", "of": {"temperature_K": 600}, "method": {"name": "the phonons' Boltzmann equation with three-phonon, four-phonon and isotope scattering, and wave-like tunnelling between branches, on forces from r²SCAN", "program": "The DFT code, phono3py 4.13 and FourPhonon 1.3, with our own scripts for the force constants", "known_error": "In our test of r²SCAN near 300 K on 7 crystals with such strongly damped phonons, it was typically a factor of 1.4 from the measured value, and mostly too low."}, "notes": ["The conductivity is a mean over directions, for the perfect lattice as it is at 0 K, whether or not that survives to this temperature.", "The force constants were fitted to the forces in 58 randomly displaced supercells, with Born charges found by perturbation theory with r²SCAN.", "The strongest bonds set the cubic forces' share, which says little of a loosely held atom.", "The carriers' medians are weighted by the heat that each mode carries, and that of the free path needn't be the product of the other two. These medians follow whichever modes still carry the heat, so more scattering can raise them.", "Branches are counted from the lowest at each wavevector.", "The phonons' mesh has 225 wavevectors, and a listed mode's share of the heat is that of all its equivalent wavevectors together. The modes nearest Γ also stand for the longer waves that the mesh misses, so their shares, and those of the lowest frequencies, depend on the mesh. The four-phonon rates are sampled at random, so the lifetime and share of a mode that is scattered mostly that way can be far off.", "Tunnelling between branches is in the conductivity, and is left out of the shares of the heat and of the medians.", "The grains' walls are taken to scatter every phonon. The values by axis within one grain have the bulk crystal's tunnelling.", "An element's sites are numbered in the order in which the structure lists them.", "Wavevectors q are in the reciprocal axes of the conventional cell.", "The remaining notes are on the crystal's structure and ground state.", "The gap in r²SCAN is typically 20 to 30% too narrow, by our tests."], "caution": "Some of these results are doubtful; see the notes after them.", "structure": {"cell": {"a": 9.443, "c": 6.205}, "sites": [["Sr", "4e", 0.1584, 0.6584, 0.4998], ["Zn", "2a", 0, 0, 0], ["Ge", "4e", 0.3735, 0.8735, 0.0768], ["O", "2c", 0, 0.5, 0.8047], ["S", "4e", 0.3658, 0.8658, 0.7306], ["S", "8f", 0.0625, 0.1759, 0.7568]], "relaxed_in": "r²SCAN", "starting_structure": "a measured one from the Crystallography Open Database"}, "values": {"conductivity_W_per_m_K": 1.1, "conductivity_by_axis_W_per_m_K": {"a": 1.1, "b": 1.1, "c": 1.0}, "isotopically_pure_conductivity_W_per_m_K": 1.1, "conductivity_in_100_nm_grains_W_per_m_K": 0.88, "conductivity_by_axis_within_one_100_nm_grain_W_per_m_K": {"a": 0.89, "b": 0.89, "c": 0.85}, "frequency_below_which_heat_is_carried_in_100_nm_grains_cm-1": {"50%": 42, "90%": 115}, "percent_of_heat_by_the_lowest_three_branches_in_100_nm_grains": 74, "lattice_thermal_diffusivity_mm2_per_s": 0.61, "isochoric_heat_capacity_MJ_per_m3_K": 1.74, "heat_carriers": {"median_free_path_nm": 21, "median_speed_km_per_s": 2.4, "median_lifetime_ps": 7.8, "percent_of_heat_capacity_that_carries_half_the_heat": 0.42}, "frequency_below_which_heat_is_carried_cm-1": {"50%": 37, "90%": 98}, "percent_of_heat_by_frequency_cm-1": {"0 to 20": 11, "20 to 40": 44, "40 to 60": 25, "60 to 80": 6, "80 to 100": 4, "100 to 120": 3, "120 to 140": 1, "140 to 160": 1, "160 to 180": 1, "over 180": 5}, "percent_of_heat_by_branch": {"1": 21, "2": 35, "3": 24, "4": 2, "5": 1, "6": 1, "7 to 72": 16}, "modes_that_carry_the_most_heat": [{"branch": 2, "at": "q = (1/5, 0, 1/9)", "equivalent_wavevectors": 8, "frequency_cm-1": 26, "speed_km_per_s": 2.6, "lifetime_ps": 24, "percent_of_heat": 8.8}, {"branch": 3, "at": "q = (1/5, 0, 0)", "equivalent_wavevectors": 4, "frequency_cm-1": 34, "speed_km_per_s": 4.5, "lifetime_ps": 13, "percent_of_heat": 8.4}, {"branch": 2, "at": "q = (1/5, 0, 0)", "equivalent_wavevectors": 4, "frequency_cm-1": 19, "speed_km_per_s": 2.6, "lifetime_ps": 27, "percent_of_heat": 6.1}, {"branch": 3, "at": "q = (1/5, 0, 1/9)", "equivalent_wavevectors": 8, "frequency_cm-1": 42, "speed_km_per_s": 4.3, "lifetime_ps": 4.6, "percent_of_heat": 4.5}, {"branch": 3, "at": "q = (0, 0, 1/9)", "equivalent_wavevectors": 2, "frequency_cm-1": 29, "speed_km_per_s": 4.8, "lifetime_ps": 13, "percent_of_heat": 3.7}, {"branch": 2, "at": "q = (1/5, 1/5, 0)", "equivalent_wavevectors": 4, "frequency_cm-1": 26, "speed_km_per_s": 2.4, "lifetime_ps": 22, "percent_of_heat": 3.5}, {"branch": 1, "at": "q = (1/5, 0, 1/9)", "equivalent_wavevectors": 8, "frequency_cm-1": 24, "speed_km_per_s": 2.5, "lifetime_ps": 10, "percent_of_heat": 3.3}, {"branch": 1, "at": "q = (1/5, 1/5, 1/9)", "equivalent_wavevectors": 8, "frequency_cm-1": 30, "speed_km_per_s": 2.4, "lifetime_ps": 11, "percent_of_heat": 3.2}], "heat_capacity_weighted_anharmonic_linewidth_percent_of_frequency": 5.5, "cubic_forces_at_classical_thermal_displacements_percent_of_harmonic": 25, "four_phonon_percent_of_heat_carrying_phonons_scattering": 16, "tunnelling_percent_of_conductivity": 25}, "ground_state": {"method": "r²SCAN", "program": "dft", "energy_above_hull_meV_per_atom": 0, "magnetic_order": "none"}, "notes_on_the_results": {"notes": ["The conductivity would be 16% higher without four-phonon scattering, and unchanged in the relaxation-time approximation.", "Our own correction for the longest sound waves, which phono3py's mesh samples poorly, gives 15% of the conductivity.", "Tunnelling isn't calculated again for the mean values without four-phonon scattering, with one isotope of each element and in grains, but is held at 0.26 W/(m K).", "By the fitted force constants, the lowest optical mode at Γ is 61 cm⁻¹, moving the atoms mostly perpendicular to c, with 28% of its kinetic energy on Ge, 25% on Sr, 24% on S (22% on S2), 12% on Zn and 11% on O; and the lowest mode of the waves that double the cell, at X, is 43 cm⁻¹, with 33% of its kinetic energy on Sr, 28% on S (20% on S2), 25% on Ge and 10% on Zn.", "At 600 K its phonons are strongly damped. Heat then also shifts their frequencies, which is left out, and can change the value by a third or more.", "A separate calculation of its harmonic spectrum, by frozen waves, found no imaginary mode at its own wavevectors."]}, "run_times": {"this_property": ["Drawing of randomly displaced supercells: 2 s on 4 vCPUs (AMD EPYC).", "r²SCAN single point, 58 runs: from 11 s (72 atoms, 4 k-points) to 40 s (120 atoms, 4 k-points) on 16 vCPUs (AMD EPYC), summing to 20 min.", "r²SCAN single point, 4 runs (72 atoms, 2 k-points): 16 to 28 s each on 4 vCPUs (AMD EPYC), summing to 96 s.", "r²SCAN DFPT permittivity and Born charges with their ground state (24 atoms, 24 k-points, further k-points of its own for the field's response): 32 s on 16 vCPUs (AMD EPYC).", "phono3py and FourPhonon, phonon Boltzmann transport with three-phonon scattering and randomly sampled four-phonon processes, after a fit of force constants to given forces (24 atoms, 225 three-phonon q-points): 3.7 min on 16 vCPUs (AMD EPYC).", "Together these used 6.4 vCPU-hours."]}}